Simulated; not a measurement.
{"property": "formation energy and charge levels of a defect in a 2D semiconductor or insulator", "host": "monolayer WTe₂ (2H)", "formula": "WTe2", "defect": "an interstitial of Te inside the layer", "symbol": "Te_i", "series": ["Interstitials in monolayer WTe₂, with what is put in changing", "Monolayers with Te as an interstitial, with the host changing"], "method": "Plane-wave PAW DFT in our DFT code, on a free-standing monolayer that repeats only in its plane, with no symmetry and no vibrations. r²SCAN+rVV10 made 91 rough relaxations in a cell of 36 sites at one k-point, from different sites, remade bonds, random moves and net spins, and from the lowest neutral shapes among 120 relaxations in the learned potential PET-MAD and in another. r²SCAN+rVV10 relaxed the lowest few at each charge in the main cell of 108 sites at Γ, and HSE06, which has no dispersion here, relaxed the lowest few of those, and each charge's shape at the next. r²SCAN+rVV10 also tried HSE06's lowest. rev-vdW-DF2 relaxed only r²SCAN+rVV10's lowest, or failing that HSE06's. Each of these three functionals has its own lattice, which is held. Forces were brought under 0.025 eV/Å. The charges from −2 to +2 were tried. The screened hybrid is a single point on HSE06's structure. It is r²SCAN with a share of exact exchange that follows the sheet's calculated screening, from 5% at short range to 100% at long range. Spin–orbit coupling is only in the values that name it, which are single points with any moment along the normal. Each listed charge's lowest state in the main cell was tested by our DFT code's search for lower electronic states. A charged cell is corrected to a lone defect by our own form of the dielectric-slab correction (after Komsa and others, Phys. Rev. X 4, 031044), with r²SCAN+rVV10's static polarisabilities and the far atoms' potentials.", "lab_check_and_known_error": "This kind missed its lab check for levels, sites and ionisation energies, and passed it for the type of doping. The levels were measured by tunnelling in Mo and W dichalcogenides on substrates, while these sheets are free, and are themselves uncertain by 0.1 to 0.35 eV. With spin–orbit shifts added, HSE06's one-electron levels missed 21 measured depths by 0.30 eV on average (14% of the gap, against a mark of 10%), mostly by being shallower, and ordered 87% of clearly different pairs rightly. Its charge transition levels missed 12 by 0.29 eV (15%), the screened hybrid's by 0.27 (14%), and both ordered only 55% rightly. HSE06 had the measured type of doping in 24 of 26 cases, and the site, shape or spin in 10 of 14, some of them measured on thicker crystals, and two hosts' ionisation energies missed by 3% on average. Before doubtful measurements were set aside those were 25 of 29, 10 of 15 and, for three hosts, 6%. No formation energy was checked against a measurement. In r²SCAN+rVV10, and mostly in Mo and W dichalcogenides, a cell about twice as large moved formation energies and levels by 0.02 eV on average (under 1% of the mean energy or gap), though a shallow carrier's can move by 0.2. In that functional VASP repeated 49 formation energies to 0.02 eV on average (0.7% of their mean size), and 99 levels to under 0.01 eV (0.3% of the gap). In 59 cases from across this kind, a search with three times the starts found an HSE06 state that was over 0.1 eV lower (4% of a typical gap) at 10 of 195 charges, by up to 0.85 eV, though at none in a Mo or W dichalcogenide.", "definitions": "A defect counts as named while its guests stay near their sites and no other atom leaves its own by most of a bond. Other defects of the same atoms, such as swaps, weren't searched in full. Charge transition levels are thermodynamic, between the lowest shapes and spins found at each charge, and include the weakly screened energy of charging a sheet in vacuum. Of the band gaps, only the screened hybrid's and G₀W₀'s have that energy too, so a level just beyond another method's edge (a negative depth) can be inside a free sheet's gap. The screened hybrid's depths can be a few tenths of an eV too large, as its gap is mostly wider than G₀W₀'s and lacks spin–orbit coupling. A substrate or a dielectric would narrow the gap, and make donors and acceptors shallower. A carrier spreads over the cell if its mean weight on the outer half of the atoms is over 60% of that on all. A charge that is only such a carrier isn't counted, and a method that doesn't hold a charge has no value for its levels. A defect that is positive at mid-gap acts as a donor, and one that is negative as an acceptor, while a neutral one may still be a deep trap. There two charges are given where a level lies within 0.1 eV, and a neutral defect's spread carrier counts as given up. The screening length is 2π times the in-plane polarisability. One-electron levels are Kohn–Sham eigenvalues above that method's valence band, aligned by the far atoms with no charge correction. They're among the ten bands on either side of the last filled one, less those that spread over the cell. Without spin or spin–orbit coupling each holds two electrons. HSE06's solid reservoirs have r²SCAN+rVV10's cells, which are scaled to its own minimum unless they hold layers, chains or molecules. In a limit that is rich in one of the host's elements, the monolayer sets the other's, and no further compound is considered. A method in which the monolayer is unstable against its elements has no such limits. Heights count from the bent sheet, and nearest atoms are in Å from the defect's middle, with z along the normal. Moments are Hirshfeld's. A small v is a vacancy.", "notes": ["This semiconducting 2H form of WTe₂ is metastable. In r²SCAN+rVV10 the 1T′ monolayer is 0.12 eV lower for each formula unit.", "In HSE06 and r²SCAN+rVV10 neutral Te_i is metastable, since the same atoms are lower as another defect, which is described at the end. No barrier between them was calculated, and no other neutral value is of that form.", "Te_i(0) has another spin within 0.05 eV in HSE06, so its spin is undecided.", "Te_i(0) has opposed moments in HSE06, which favours them, so it may be a broken-symmetry stand-in for the true spin state. Its largest moment is 0.7 μB there, and 0.6 in r²SCAN+rVV10.", "Te_i(-1) has another spin within 0.05 eV in HSE06, so its spin is undecided.", "Te_i(-1) has opposed moments in HSE06, which favours them, so it may be a broken-symmetry stand-in for the true spin state. Its largest moment is 0.7 μB there, and 0.6 in r²SCAN+rVV10.", "Te_i(-2) has another spin within 0.05 eV in HSE06, so its spin is undecided.", "Te_i(-2) has opposed moments in HSE06, which favours them, so it may be a broken-symmetry stand-in for the true spin state. Its largest moment is 0.7 μB there, and 0.6 in r²SCAN+rVV10.", "Te_i(-2) fits the model of its charge poorly, so its correction is less sure.", "In the screened hybrid the charge +2 is stable over less than 0.15 eV, which is within the method's error."], "host_values": {"lattice_constants_Å": {"HSE06": [3.52], "r²SCAN+rVV10": [3.538], "rev-vdW-DF2": [3.541]}, "bonds_in_HSE06_Å": {"W–Te": [2.71]}, "band_gap_eV": {"HSE06": 1.53, "screened hybrid": 1.9, "r²SCAN+rVV10": 1.18, "rev-vdW-DF2": 1.1, "r²SCAN+rVV10 with spin–orbit coupling": 0.86, "G₀W₀ from r²SCAN, on HSE06's structure": 1.71}, "valence_band_from_the_vacuum_eV": {"HSE06": -5.0, "screened hybrid": -5.2, "r²SCAN+rVV10": -4.88, "rev-vdW-DF2": -4.9, "r²SCAN+rVV10 with spin–orbit coupling": -4.59}, "static_screening_length_in_r²SCAN+rVV10_Å": 61.4, "carriers_trapped_by_the_perfect_sheet": {"about": "In the same cells and methods, the sheet with no defect was searched for a pair of holes or of electrons that traps itself, from joined atoms and broken bonds, and in HSE06 for a single carrier, from a few distortions. A positive depth means that they are lower trapped than in the band, and a negative one that the state is metastable. No barrier to trapping was calculated, and none of this was checked against a measurement.", "states": [{"carriers": "an electron", "structure_in_HSE06": "No bond is made or broken. The largest moment is 0.49 μB, on W.", "transition": "(0/-1)", "below_the_conduction_band_eV": {"HSE06": -0.28, "screened hybrid": -0.08}}]}, "formation_energy_eV_per_formula_unit": {"HSE06": -0.39, "r²SCAN+rVV10": 0.01, "rev-vdW-DF2": 0.06}}, "formation_energy_when_neutral_eV": {"caution": "Some of these results are doubtful; see the notes after them.", "from solid Te (P3_121)": {"HSE06": 3.56, "r²SCAN+rVV10": 3.52, "rev-vdW-DF2": 3.51}, "W-rich": {"HSE06": 3.75}, "Te-rich": {"HSE06": 3.56}, "notes_on_the_results": {"caution": ["At the charge 0 the same atoms were 2.4 eV lower as another defect, in HSE06, which isn't counted."]}}, "energy_released_as_the_free_neutral_atom_joins_the_sheet_eV": {"HSE06": -1.38, "r²SCAN+rVV10": -1.02, "rev-vdW-DF2": -0.87}, "charge_with_the_Fermi_level_at_mid_gap": {"HSE06": "0", "screened hybrid": "0", "r²SCAN+rVV10": "0", "rev-vdW-DF2": "0"}, "charges_stable_within_the_gap": {"HSE06": [1, 0, -1], "screened hybrid": [2, 1, 0, -1]}, "charge_transition_levels": [{"transition": "(+2/+1)", "from_the_vacuum_eV": {"HSE06": -5.15, "screened hybrid": -5.12, "r²SCAN+rVV10": -5.15, "rev-vdW-DF2": -5.2, "r²SCAN+rVV10 with spin–orbit coupling": -5.09}, "above_the_valence_band_eV": {"HSE06": -0.15, "screened hybrid": 0.08, "r²SCAN+rVV10": -0.27, "rev-vdW-DF2": -0.3, "r²SCAN+rVV10 with spin–orbit coupling": -0.5}, "below_the_conduction_band_eV": {"HSE06": 1.68, "screened hybrid": 1.82, "r²SCAN+rVV10": 1.45, "rev-vdW-DF2": 1.4, "r²SCAN+rVV10 with spin–orbit coupling": 1.36}}, {"transition": "(+1/0)", "caution": "Some of these results are doubtful; see the notes after them.", "from_the_vacuum_eV": {"HSE06": -4.56, "screened hybrid": -4.53, "r²SCAN+rVV10": -4.56, "rev-vdW-DF2": -4.53, "r²SCAN+rVV10 with spin–orbit coupling": -4.5}, "above_the_valence_band_eV": {"HSE06": 0.44, "screened hybrid": 0.67, "r²SCAN+rVV10": 0.32, "rev-vdW-DF2": 0.37, "r²SCAN+rVV10 with spin–orbit coupling": 0.08}, "below_the_conduction_band_eV": {"HSE06": 1.09, "screened hybrid": 1.23, "r²SCAN+rVV10": 0.86, "rev-vdW-DF2": 0.73, "r²SCAN+rVV10 with spin–orbit coupling": 0.77}, "notes_on_the_results": {"caution": ["At the charge 0 the same atoms were 2.4 eV lower as another defect, in HSE06, which isn't counted."]}}, {"transition": "(0/-1)", "caution": "Some of these results are doubtful; see the notes after them.", "from_the_vacuum_eV": {"HSE06": -3.62, "screened hybrid": -3.61, "r²SCAN+rVV10": -3.71, "rev-vdW-DF2": -3.76, "r²SCAN+rVV10 with spin–orbit coupling": -3.71}, "above_the_valence_band_eV": {"HSE06": 1.38, "screened hybrid": 1.59, "r²SCAN+rVV10": 1.17, "rev-vdW-DF2": 1.14, "r²SCAN+rVV10 with spin–orbit coupling": 0.88}, "below_the_conduction_band_eV": {"HSE06": 0.15, "screened hybrid": 0.31, "r²SCAN+rVV10": 0.0, "rev-vdW-DF2": -0.04, "r²SCAN+rVV10 with spin–orbit coupling": -0.02}, "notes_on_the_results": {"caution": ["At the charge 0 the same atoms were 2.4 eV lower as another defect, in HSE06, which isn't counted."]}}, {"transition": "(-1/-2)", "from_the_vacuum_eV": {"HSE06": -3.04, "screened hybrid": -3.15, "r²SCAN+rVV10": -3.18, "rev-vdW-DF2": -3.26, "r²SCAN+rVV10 with spin–orbit coupling": -3.19}, "above_the_valence_band_eV": {"HSE06": 1.96, "screened hybrid": 2.05, "r²SCAN+rVV10": 1.69, "rev-vdW-DF2": 1.64, "r²SCAN+rVV10 with spin–orbit coupling": 1.4}, "below_the_conduction_band_eV": {"HSE06": -0.43, "screened hybrid": -0.15, "r²SCAN+rVV10": -0.52, "rev-vdW-DF2": -0.54, "r²SCAN+rVV10 with spin–orbit coupling": -0.55}, "notes_on_the_results": {"caution": ["In HSE06 and the screened hybrid the perfect sheet's own level for trapped electrons is deeper than this one or within 0.2 eV of it, so in this step the defect holds them little better, if at all."]}}], "agreement_of_the_methods": "HSE06, r²SCAN+rVV10 and rev-vdW-DF2 agree on the sign of the formation energy from the elements, and span 0.05 eV, or 1% of the largest. HSE06, screened hybrid, r²SCAN+rVV10 and rev-vdW-DF2 agree on its charge at mid-gap. From the vacuum, the 4 functionals' (+2/+1) levels span 0.08 eV, or 5% of HSE06's gap. From the vacuum, the 4 functionals' (+1/0) levels span 0.03 eV, or 2% of HSE06's gap. From the vacuum, the 4 functionals' (0/-1) levels span 0.15 eV, or 10% of HSE06's gap. From the vacuum, the 4 functionals' (-1/-2) levels span 0.22 eV, or 14% of HSE06's gap.", "states": [{"charge": 2, "method": "HSE06", "net_spin_μB": 0, "structure": "One W lies in the sheet's middle plane, in a hollow, with 2 W at 2.63 Å and 7 Te at 2.68, 2.73 (×4) and 2.85 (×2) Å. One Te lies 0.98 Å sideways from a site of W, with 3 W at 2.68 and 2.71 (×2) Å and 2 Te at 2.74 Å. From it, that site's other neighbours are 4 Te at 3.41 Å.", "Bader_charges_e": ["W +0.64", "Te -0.04"], "one_electron_levels_in_the_gap_eV": {"HSE06": ["0.86: empty, 63% on W, 37% on Te", "1.17: empty, 69% on W, 31% on Te", "1.36: empty, 72% on W, 28% on Te", "1.41: empty, 62% on W, 38% on Te", "1.46: empty, 58% on W, 43% on Te"], "r²SCAN+rVV10 with spin–orbit coupling": ["0.34 (×2): empty", "0.59 (×2): empty", "0.74 (×2): empty", "0.80 (×2): empty"]}, "charge_correction_eV": 2.65, "nearest_atoms": ["W 1.16 0.67 0.00", "Te -1.16 -0.67 -0.01", "W 3.55 -0.41 0.00", "W 1.42 3.28 0.00", "W -2.25 -3.15 0.00", "W -3.85 -0.37 0.00", "Te -0.32 2.09 1.80", "Te -0.32 2.10 -1.80", "Te 1.65 -1.32 1.80", "Te 1.65 -1.32 -1.80", "Te -2.50 -1.44 -2.28", "Te -2.48 -1.43 2.27", "Te 3.14 1.81 -1.72", "Te 3.14 1.81 1.71", "W -2.11 3.10 0.00", "W 1.63 -3.38 0.00", "Te -0.32 -4.21 -1.72", "Te -3.81 1.83 -1.72", "Te -0.32 -4.21 1.72", "Te -3.81 1.83 1.72"]}, {"charge": 1, "method": "HSE06", "net_spin_μB": 1, "structure": "One W lies in the sheet's middle plane, in a hollow, with 2 W at 2.63 Å and 7 Te at 2.68, 2.73 (×4) and 2.86 (×2) Å. One Te lies 1.00 Å sideways from a site of W, with 3 W at 2.69 (×2) and 2.71 Å and 2 Te at 2.76 Å. From it, that site's other neighbours are 4 Te at 3.42 Å.", "largest_moments_μB": ["W 0.70", "W -0.05"], "Bader_charges_e": ["W +0.64", "Te -0.03"], "one_electron_levels_in_the_gap_eV": {"HSE06": ["0.38: up, filled, 62% on W, 38% on Te", "1.08: up, empty, 66% on W, 34% on Te", "1.37: up, empty, 68% on W, 32% on Te", "1.42: up, empty, 66% on W, 34% on Te", "1.02: down, empty, 63% on W, 37% on Te", "1.38: down, empty, 69% on W, 31% on Te", "1.42: down, empty, 65% on W, 35% on Te"], "r²SCAN+rVV10 with spin–orbit coupling": ["0.24: filled", "0.48: empty", "0.54: empty", "0.74 (×2): empty", "0.82 (×2): empty"]}, "charge_correction_eV": 0.68, "nearest_atoms": ["W 1.16 0.68 0.00", "Te -1.16 -0.68 0.00", "W 3.55 -0.39 0.00", "W 1.42 3.29 0.00", "W -2.34 -3.10 0.00", "W -3.84 -0.30 0.00", "Te 1.67 -1.31 1.80", "Te 1.67 -1.31 -1.79", "Te -0.33 2.11 1.79", "Te -0.33 2.11 -1.79", "Te -2.52 -1.37 2.29", "Te -2.52 -1.37 -2.29", "Te 3.14 1.83 1.72", "Te 3.14 1.83 -1.72", "W -2.14 3.11 0.00", "W 1.70 -3.37 0.00", "Te -0.35 -4.14 1.67", "Te -0.35 -4.15 -1.67", "Te -3.82 1.86 1.74", "Te -3.82 1.86 -1.74"]}, {"charge": 0, "method": "HSE06", "net_spin_μB": 0, "structure": "One W lies in the sheet's middle plane, in a hollow, with 2 W at 2.63 Å and 7 Te at 2.69, 2.73 (×4) and 2.87 (×2) Å. One Te lies 1.02 Å sideways from a site of W, with 3 W at 2.70 Å and 2 Te at 2.77 Å. From it, that site's other neighbours are 4 Te at 3.42 Å. Of the host's atoms, these have drawn together: W–W from 3.52 to 3.13 Å.", "largest_moments_μB": ["W 0.70", "W -0.70", "W -0.06", "W 0.06"], "Bader_charges_e": ["W +0.65", "Te -0.03"], "one_electron_levels_in_the_gap_eV": {"HSE06": ["0.43: up, filled, 62% on W, 38% on Te", "1.36: up, empty, 72% on W, 28% on Te", "1.40: up, empty, 60% on W, 40% on Te", "0.43: down, filled, 62% on W, 38% on Te", "1.36: down, empty, 72% on W, 28% on Te", "1.40: down, empty, 60% on W, 40% on Te"], "r²SCAN+rVV10 with spin–orbit coupling": ["0.26 (×2): filled", "0.75 (×2): empty", "0.80 (×2): empty"]}, "nearest_atoms": ["W 1.16 0.67 0.00", "Te -1.16 -0.67 0.00", "W 3.57 -0.39 0.00", "W 1.45 3.29 0.00", "W -3.85 -0.42 0.00", "W -2.29 -3.13 0.00", "Te -0.30 2.12 1.79", "Te -0.30 2.12 -1.79", "Te 1.68 -1.32 1.79", "Te 1.68 -1.32 -1.79", "Te -2.48 -1.44 2.31", "Te -2.49 -1.44 -2.31", "Te 3.15 1.82 1.71", "Te 3.15 1.82 -1.71", "W 1.73 -3.39 0.00", "W -2.07 3.19 0.00", "Te -3.76 1.81 -1.68", "Te -3.76 1.81 1.68", "Te -0.32 -4.17 -1.68", "Te -0.32 -4.17 1.68"], "next_states_found": [{"higher_by_eV": {"HSE06": 0.02}, "net_spin_μB": 2, "structure": "One W lies in the sheet's middle plane, in a hollow, with 2 W at 2.63 Å and 7 Te at 2.69, 2.73 (×4) and 2.86 (×2) Å. One Te lies 1.03 Å sideways from a site of W, with 3 W at 2.70 Å and 2 Te at 2.76 Å. From it, that site's other neighbours are 4 Te at 3.42 Å. Of the host's atoms, these have drawn together: W–W from 3.52 to 3.13 Å."}]}, {"charge": -1, "method": "HSE06", "net_spin_μB": 1, "structure": "One W lies in the sheet's middle plane, in a hollow, with 2 W at 2.65 Å and 7 Te at 2.68, 2.72 (×4) and 2.85 (×2) Å. One Te lies 1.01 Å sideways from a site of W, with 3 W at 2.68 and 2.70 (×2) Å and 2 Te at 2.77 Å. From it, that site's other neighbours are 4 Te at 3.42 Å. Of the host's atoms, these have drawn together: W–W from 3.52 to 3.12 Å.", "largest_moments_μB": ["W 0.65", "W 0.65", "W -0.47", "W -0.11", "W -0.07", "W -0.07", "W 0.06"], "Bader_charges_e": ["W +0.63", "Te -0.02"], "one_electron_levels_in_the_gap_eV": {"HSE06": ["0.45: up, filled, 59% on W, 41% on Te", "0.50: up, filled, 67% on W, 33% on Te", "1.38: up, empty, 59% on W, 41% on Te", "0.85: down, filled, 73% on W, 27% on Te", "1.40: down, empty, 60% on W, 40% on Te", "1.52: down, empty, 69% on W, 31% on Te"], "r²SCAN+rVV10 with spin–orbit coupling": ["0.27 (×2): filled", "0.48: filled", "0.70: empty", "0.79 (×2): empty"]}, "charge_correction_eV": 0.64, "nearest_atoms": ["W 1.16 0.67 0.00", "Te -1.16 -0.67 0.00", "W 3.59 -0.38 0.00", "W 1.46 3.30 0.00", "W -2.29 -3.12 0.00", "W -3.85 -0.42 0.00", "Te -0.31 2.13 1.77", "Te 1.69 -1.33 1.77", "Te 1.69 -1.33 -1.77", "Te -0.31 2.13 -1.77", "Te -2.49 -1.43 2.30", "Te -2.48 -1.43 -2.31", "Te 3.13 1.81 1.72", "Te 3.13 1.81 -1.72", "W -2.09 3.22 0.00", "W 1.74 -3.42 0.00", "Te -0.32 -4.16 1.67", "Te -0.32 -4.16 -1.67", "Te -3.77 1.81 1.67", "Te -3.77 1.81 -1.67"], "next_states_found": [{"higher_by_eV": {"HSE06": 0.04}, "net_spin_μB": 1, "structure": "One W lies in the sheet's middle plane, in a hollow, with 2 W at 2.63 Å and 7 Te at 2.68, 2.72 (×4) and 2.87 (×2) Å. One Te lies 1.03 Å sideways from a site of W, with 3 W at 2.66 (×2) and 2.68 Å and 2 Te at 2.78 Å. From it, that site's other neighbours are 4 Te at 3.42 Å. Of the host's atoms, these have drawn together: W–W from 3.52 to 2.95 Å. Its moments are opposed (a broken-symmetry state), so this isn't a true gap between multiplets."}, {"higher_by_eV": {"HSE06": 0.04}, "net_spin_μB": 3, "structure": "One W lies in the sheet's middle plane, in a hollow, with 2 W at 2.63 Å and 7 Te at 2.68, 2.72 (×4) and 2.86 (×2) Å. One Te lies 1.03 Å sideways from a site of W, with 3 W at 2.66 (×2) and 2.68 Å and 2 Te at 2.78 Å. From it, that site's other neighbours are 4 Te at 3.41 Å. Of the host's atoms, these have drawn together: W–W from 3.52 to 2.95 Å."}]}, {"charge": -2, "method": "HSE06", "net_spin_μB": 0, "structure": "One W lies in the sheet's middle plane, in a hollow, with 2 W at 2.63 Å and 7 Te at 2.68, 2.72 (×4) and 2.86 (×2) Å. One Te lies 1.03 Å sideways from a site of W, with 3 W at 2.62 (×2) and 2.68 Å and 2 Te at 2.80 Å. From it, that site's other neighbours are 4 Te at 3.40 Å. Of the host's atoms, these have drawn together: W–W from 3.52 to 2.83 Å.", "largest_moments_μB": ["W 0.71", "W -0.71", "W -0.13", "W 0.12", "W 0.06", "W -0.06", "W 0.06"], "Bader_charges_e": ["W +0.66", "Te -0.02"], "one_electron_levels_in_the_gap_eV": {"HSE06": ["0.30: up, filled, 62% on W, 38% on Te", "0.50: up, filled, 59% on W, 41% on Te", "0.87: up, filled, 59% on W, 41% on Te", "1.36: up, empty, 69% on W, 31% on Te", "0.30: down, filled, 62% on W, 38% on Te", "0.50: down, filled, 59% on W, 41% on Te", "0.86: down, filled, 59% on W, 41% on Te", "1.36: down, empty, 69% on W, 31% on Te"], "r²SCAN+rVV10 with spin–orbit coupling": ["0.28 (×2): filled", "0.49 (×2): filled", "0.78 (×2): empty"]}, "charge_correction_eV": 2.63, "nearest_atoms": ["W 1.16 0.67 0.00", "Te -1.16 -0.67 0.00", "W -3.78 -0.55 0.00", "W -2.37 -3.00 0.00", "W 3.56 -0.40 0.00", "W 1.43 3.29 0.00", "Te -0.31 2.10 -1.79", "Te 1.66 -1.32 1.79", "Te -0.31 2.10 1.79", "Te 1.66 -1.32 -1.79", "Te -2.33 -1.34 2.45", "Te -2.33 -1.34 -2.45", "Te 3.15 1.82 1.70", "Te 3.15 1.82 -1.71", "W -2.08 3.17 0.00", "W 1.71 -3.38 0.00", "Te -0.38 -4.17 -1.63", "Te -0.38 -4.17 1.63", "Te -3.81 1.76 -1.63", "Te -3.81 1.76 1.63"], "next_states_found": [{"higher_by_eV": {"HSE06": 0.0}, "net_spin_μB": 2, "structure": "One W lies in the sheet's middle plane, in a hollow, with 2 W at 2.65 Å and 7 Te at 2.68, 2.72 (×4) and 2.85 (×2) Å. One Te lies 1.02 Å sideways from a site of W, with 3 W at 2.66 (×2) and 2.68 Å and 2 Te at 2.78 Å. From it, that site's other neighbours are 4 Te at 3.41 Å. Of the host's atoms, these have drawn together: W–W from 3.52 to 2.94 Å. Its moments are opposed (a broken-symmetry state), so this isn't a true gap between multiplets."}, {"higher_by_eV": {"HSE06": 0.1}, "net_spin_μB": 4, "structure": "One W lies in the sheet's middle plane, in a hollow, with 2 W at 2.66 Å and 7 Te at 2.68, 2.72 (×4) and 2.83 (×2) Å. One Te lies 1.01 Å sideways from a site of W, with 3 W at 2.66 (×2) and 2.68 Å and 2 Te at 2.78 Å. From it, that site's other neighbours are 4 Te at 3.41 Å. Of the host's atoms, these have drawn together: W–W from 3.52 to 2.94 Å."}]}], "lowest_neutral_shapes_of_the_search": [{"method": "r²SCAN+rVV10, roughly, in the small cell", "above_the_lowest_eV": 0.0, "net_spin_μB": 0, "structure": "One W lies in the sheet's middle plane, in a hollow, with 2 W at 2.65 Å and 7 Te at 2.67, 2.73 (×4) and 2.88 (×2) Å. One Te lies 0.98 Å sideways from a site of W, with 3 W at 2.65 (×2) and 2.67 Å and 2 Te at 2.81 Å. From it, that site's other neighbours are 4 Te at 3.41 Å. Of the host's atoms, these have drawn together: W–W from 3.54 to 2.96 Å, W–W from 3.54 to 3.08 Å, W–W from 3.54 to 3.09 Å and W–W from 3.54 to 3.16 Å (×2)."}, {"method": "r²SCAN+rVV10, roughly, in the small cell", "above_the_lowest_eV": 0.82, "net_spin_μB": 0, "structure": "One W lies in the sheet's middle plane, in a hollow, with 2 W at 2.61 and 2.63 Å and 7 Te at 2.70 (×3), 2.77 (×2) and 2.85 (×2) Å. One Te lies 1.30 Å sideways from a site of W, with 3 W at 2.70 (×2) and 2.76 Å and 6 Te at 2.83 (×2), 3.01 (×2) and 3.25 (×2) Å. From it, that site's other neighbours are 2 Te at 3.84 Å. Of the host's atoms, these have drawn together: W–W from 3.54 to 3.12 Å and W–W from 3.54 to 3.15 Å."}, {"method": "r²SCAN+rVV10, roughly, in the small cell", "above_the_lowest_eV": 1.51, "net_spin_μB": 0, "structure": "One W lies in the sheet's middle plane, in a hollow, with 2 W at 2.62 Å and 7 Te at 2.68, 2.70 (×2), 2.79 (×2) and 2.85 (×2) Å. One W lies in the sheet's middle plane, in a hollow, with 2 W at 2.61 and 2.63 Å and 6 Te at 2.68 (×2), 2.71 (×2) and 2.87 (×2) Å. One Te lies 1.27 Å sideways from a site of W, with 2 W at 2.68 and 2.88 Å and 4 Te at 2.73 (×2) and 2.99 (×2) Å. From it, that site's other neighbours are 2 Te at 3.80 Å. A site of W is empty, and around it Te–Te is 3.47, 3.50 (×2), 3.78, 3.81 (×2), 3.92 (×2) and 4.00 Å, against 3.54 and 3.60 Å in the perfect sheet. Those two sites are 3.54 Å apart, in one plane of atoms. Of the host's atoms, these have drawn together: W–W from 3.54 to 2.96 Å, W–W from 3.54 to 3.02 Å, W–W from 3.54 to 3.04 Å, W–W from 3.54 to 3.05 Å and W–W from 3.54 to 3.09 Å, among others."}, {"method": "r²SCAN+rVV10, roughly, in the small cell", "above_the_lowest_eV": 2.49, "net_spin_μB": 0, "structure": "One Te lies 0.74 Å from the sheet's middle plane, in a hollow, with 3 W at 2.55 and 2.70 (×2) Å and 5 Te at 2.77 (×2), 3.00 and 3.23 (×2) Å. Of the host's atoms, these have drawn together: Te–Te from 3.54 to 3.15 Å (×2), W–W from 3.54 to 2.78 Å (×2), W–W from 3.54 to 3.06 Å and W–W from 3.54 to 3.11 Å (×2). Of the host's atoms, these have drawn apart: Te–W from 2.72 to 4.01 Å and Te–W from 2.72 to 4.02 Å."}], "the_same_neutral_atoms_as_another_defect": {"lower_by_eV": {"HSE06": 2.41, "r²SCAN+rVV10": 2.34}, "method": "HSE06", "net_spin_μB": 0, "structure": "One Te lies 2.42 Å beyond the sheet's outer plane of atoms, in line with a site of Te along the normal, with 1 Te at 2.64 Å."}, "run_times": ["r²SCAN+rVV10 single point in our DFT code (36 atoms): 15 s on 4 vCPUs (AMD EPYC).", "r²SCAN+rVV10 rough relaxations of the search, up to eight in turn, in our DFT code, 17 runs (37 atoms): 48 to 1,357 s each on 4 vCPUs (AMD EPYC, Intel Xeon).", "relaxations with a learned potential, and not DFT (37 atoms): 21 s on one shared H100.", "relaxations with the learned potential PET-MAD, and not DFT (37 atoms): 175 s on 16 vCPUs (AMD EPYC).", "r²SCAN+rVV10 single point in our DFT code, 7 runs (108 to 109 atoms): 45 to 374 s each on 16 vCPUs (AMD EPYC, Intel Xeon).", "r²SCAN+rVV10 relaxation in our DFT code, 15 runs (109 atoms): 78 to 418 s each on 16 vCPUs (AMD EPYC, Intel Xeon).", "HSE06 single point in our DFT code (108 atoms): 13 s on one H100.", "HSE06 relaxation in our DFT code, 5 runs (109 atoms): 11 to 27 s each on one H200.", "HSE06 relaxation in our DFT code, 14 runs (109 atoms): 191 to 2,791 s each on 16 vCPUs (AMD EPYC, Intel Xeon).", "r²SCAN+rVV10 search for a lower electronic state in our DFT code, 8 runs (109 atoms): 324 to 2,545 s each on 16 vCPUs (AMD EPYC, Intel Xeon).", "HSE06 search for a lower electronic state in our DFT code, in which at least one calculation stopped for want of memory (109 atoms): 1,987 s on 16 vCPUs (AMD EPYC).", "HSE06 search for a lower electronic state in our DFT code (109 atoms): 56 s on one H100.", "HSE06 relaxation in our DFT code (109 atoms): 22 s on one H100.", "HSE06 search for a lower electronic state in our DFT code, 4 runs (109 atoms): 45 to 49 s each on one H200.", "screened hybrid single point in our DFT code (108 atoms): 33 s on one H200.", "screened hybrid single point with a search for a lower electronic state in our DFT code, 4 runs (109 atoms): 52 to 144 s each on one H200.", "rev-vdW-DF2 single point in our DFT code (108 atoms): 26 s on 16 vCPUs (AMD EPYC).", "rev-vdW-DF2 relaxation with a search for a lower electronic state in our DFT code, 5 runs (109 atoms): 59 to 434 s each on 16 vCPUs (AMD EPYC, Intel Xeon).", "r²SCAN+rVV10 spin–orbit single point in our DFT code (108 atoms): 17 s on one H200.", "r²SCAN+rVV10 spin–orbit single point with a search for a lower electronic state in our DFT code, 3 runs (109 atoms): 21 to 51 s each on one H200.", "r²SCAN+rVV10 spin–orbit single point with a search for a lower electronic state in our DFT code, 2 runs (109 atoms): 57 to 62 s each on one H100.", "HSE06 search for a lower electronic state in our DFT code (109 atoms): 2,294 s on 32 vCPUs (Intel Xeon).", "screened hybrid single point with a search for a lower electronic state in our DFT code (109 atoms): 7,796 s on 32 vCPUs (Intel Xeon)."]}